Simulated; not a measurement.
{"formula": "Sr3Au9Ga2", "space_group": "Immm", "property": "Mössbauer parameters", "of": {"nucleus": "197Au"}, "method": {"name": "r²SCAN", "program": "dft", "known_error": "Those of linear gold(I) were 11 to 38% too small, and those of square-planar gold(III) up to 1.9 mm/s off, most of all where the measured one is near zero."}, "notes": ["Spin–orbit coupling is left out, which can move the gradients at and beside Au. In our tests it moved some heavy elements' by next to nothing, and Bi's in Bi₂Se₃ by over half.", "Where the asymmetry is near 1, the signs and Vzz's axis say little.", "The line was fitted to shifts from −1.47 to +2.45 mm/s, so one outside that range may be further off."], "values": {"sites": {"Au1": {"isomer_shift_mm_per_s": null, "quadrupole_splitting_mm_per_s": 2.24, "Vzz_1e21_V_per_m2": 18.3, "asymmetry": 0.99}, "Au2": {"isomer_shift_mm_per_s": null, "quadrupole_splitting_mm_per_s": 1.52, "Vzz_1e21_V_per_m2": 14.2, "asymmetry": 0.17, "Vzz_axis": "at 77° to its shortest bond (to Au)"}, "Au3": {"isomer_shift_mm_per_s": null, "quadrupole_splitting_mm_per_s": -2.07, "Vzz_1e21_V_per_m2": -19.5, "asymmetry": 0.06, "Vzz_axis": "at 41° to its shortest bond (to Ga)"}}}, "structure": {"cell": {"a": 4.526, "b": 10.36, "c": 13.155}, "sites": [["Sr", "2a", 0, 0, 0], ["Sr", "4i", 0, 0, 0.3082], ["Au", "2d", 0.5, 0, 0.5], ["Au", "8l", 0, 0.2842, 0.1228], ["Au", "8l", 0, 0.3664, 0.3337], ["Ga", "4h", 0, 0.227, 0.5]], "relaxed_in": "r²SCAN", "starting_structure": "a calculated one from the Alexandria database"}, "ground_state": {"method": "r²SCAN", "program": "dft", "energy_above_hull_meV_per_atom": 53, "magnetic_order": "none"}, "notes_on_the_results": {"notes": ["The parameters are for atoms at rest. Velocities are for the γ ray of 77.3 keV. The splitting has the sign of eQVzz, for the ground level's tabulated quadrupole moment Q of +547 mb (Stone, IAEA, INDC(NDS)-0833, 2021). A site's number counts its element's sites in the structure's order.", "At Au1 the isomer shift comes out as +2.75 mm/s.", "At Au1 the asymmetry is so near 1 that the quadrupole splitting and Vzz have no sign.", "At Au2 the isomer shift comes out as +3.32 mm/s.", "At Au3 the isomer shift comes out as +3.44 mm/s.", "By Löwdin's projections in the DFT code, Au1's d orbitals hold 9.71 electrons, and dxy + dx²−y² − (dxz + dyz)/2 − dz² is −0.02, with z along the axis of Vzz; Au2's d orbitals hold 9.70 electrons, and dxy + dx²−y² − (dxz + dyz)/2 − dz² is −0.01, with z along the axis of Vzz; Au3's d orbitals hold 9.69 electrons, and dxy + dx²−y² − (dxz + dyz)/2 − dz² is +0.01, with z along the axis of Vzz. These counts move charge from anions to cations, so they compare only between sites with like neighbours, and to about 0.03 electron. A positive imbalance makes Vzz more positive, but uneven p orbitals, which aren't counted, often outweigh it.", "The isomer shift is against a source in Pt, from the density at the nucleus by a straight line that is fitted to the measured shifts of 12 sites. It misses those by nearly a fifth of their range, so the shift isn't given as a value."]}, "run_times": {"this_property": ["r²SCAN single point with electric field gradients (14 atoms, 648 k-points): 3.1 min on 4 vCPUs (Intel Xeon).", "r²SCAN single point with electric field gradients on a coarser k-mesh as a check (14 atoms, 288 k-points): 85 s on 4 vCPUs (Intel Xeon).", "r²SCAN single point (14 atoms, 288 k-points): 17 s on 16 vCPUs (AMD EPYC).", "Together these used 22 vCPU-minutes."]}}